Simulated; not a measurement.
{"material": "amorphous Al₆₇Si₂₄Zr₉ oxynitride with 35% N", "family": "silicate glasses and oxynitrides", "design": {"base": "Al", "second": "Zr", "second_percent": 9, "third": "Si", "third_percent": 24, "fourth": null, "fourth_percent": 0, "nitrogen": 35}, "nominal_atomic_percent": {"Al": 27.72, "N": 20.52, "O": 38.11, "Si": 9.93, "Zr": 3.72}, "method": "One cell of this glass, which learned potentials quenched from the melt and DFT then relaxed. One cell's values scatter about the glass's. Springs kept the hot anions from pairing. So fast a quench leaves more disorder than a real glass has, and the composition may really crystallise or unmix. VASP then calculated the cells in r²SCAN+rVV10 at one k-point, without spin. A cell counts as relaxed if no force is over 0.15 eV/Å. A learned potential proposes how the ions follow a strain or a field, and directions in which it slides are pinned. That can leave one cell's modulus a fifth too high. The moduli are Voigt's averages, an upper bound. Neighbours are counted within 1.32 times the cation's usual distance to its three nearest anions, and their means are over the cations. The mean bond length averages each kind of bond's median. The formation energy is from the elements' crystals and molecules, whose runs had their own cutoff and k-meshes, with no correction. The electrons' responses are plain r²SCAN's. The spectrum is of independent electrons on a finer mesh, with the empty bands raised by HSE06's shift. Tauc's line is fitted where α is 30,000 to 200,000 per cm, and no gap is given where it ends well below the cells' lowest transitions. The index is at 633 nm, from ε∞ in a finite field, with that spectrum's dispersion.", "check_against_measurements": {"summary": "Against measurements on dense films and bulk glasses of oxides and oxynitrides, this method's mean error, and its root-mean-square error in a change, were: density 1% low and 5% (45 cases); Young's modulus 18% low and 21% (29 cases); index 1% high and 3% (34 cases); dielectric constant κ 3% low and 37% (76 cases); Tauc gap 13% low and 23% (31 cases, and 1 with no value). Over amorphous materials of all sorts, they were 1% high and 2% for 50 bond lengths, and 1% high and 13% for 53 coordination numbers. No formation energy or thermal conductivity was compared.", "properties": {"density": {"bar": "met", "least_change_taken_as_resolved": "12%"}, "Young's modulus": {"bar": "missed, with an error in a change of 21% (23% among films), against a bar of 11% and 64% for predicting no change", "least_change_taken_as_resolved": "26%"}, "refractive index": {"bar": "missed, with an error in a change of 4.1% among films, against a bar of 3.5% and 19% for predicting no change", "least_change_taken_as_resolved": "7%"}, "dielectric constant κ": {"bar": "missed, with an error in a change of 37% (45% among films), against a bar of 15% and 90% for predicting no change", "least_change_taken_as_resolved": "45%"}, "Tauc gap": {"bar": "missed, with an error in a change of 23%, against a bar of 9% and 39% for predicting no change", "least_change_taken_as_resolved": "26%"}, "mean bond length": {"bar": "missed, with an error in a change of 2.7% among films, against a bar of 2% and 22% for predicting no change", "least_change_taken_as_resolved": "4%"}, "mean coordination number": {"bar": "missed, with an error in a change of 13% (15% among films), against a bar of 10% and 69% for predicting no change", "least_change_taken_as_resolved": "17%"}}}, "atoms_in_the_cell": {"Al": 27, "N": 21, "O": 37, "Si": 10, "Zr": 4}, "density_g_per_cm3": 3.178, "youngs_modulus_gpa": 156.443, "mean_coordination": 4.341, "mean_bond_length_angstrom": 1.849, "formation_energy_ev_per_atom": -2.434, "static_dielectric_constant": 8.711, "refractive_index": 1.845, "tauc_gap_ev": 4.29, "bulk_modulus_gpa": 118.461, "shear_modulus_gpa": 61.115, "electronic_dielectric_constant": 3.312, "hse06_gap_between_levels_at_gamma_ev": 4.256, "failures": [], "structure_from_the_learned_potential": {"cubic_cell_side_angstrom": 10.57, "positions_angstrom": {"Al": [[8.018, 6.71, 4.953], [3.83, 3.87, 5.684], [0.698, 3.787, 6.668], [4.455, 3.304, 0.257], [0.485, 2.466, 9.133], [5.829, 9.273, 5.749], [2.751, 1.614, 7.008], [1.565, 2.245, 1.684], [10.004, 3.605, 1.507], [8.306, 9.791, 0.598], [7.396, 9.845, 8.175], [6.025, 1.061, 9.559], [5.367, 9.101, 0.228], [9.833, 9.359, 5.466], [0.861, 2.245, 4.374], [4.864, 5.835, 4.165], [9.776, 6.461, 6.904], [2.11, 8.701, 0.173], [4.309, 6.937, 1.55], [0.302, 5.288, 8.79], [6.134, 1.853, 6.568], [2.388, 6.441, 6.685], [4.045, 9.425, 8.381], [4.684, 2.546, 2.755], [8.653, 6.177, 10.346], [5.154, 6.82, 6.762], [7.274, 0.217, 4.235]], "N": [[4.327, 5.011, 10.137], [4.405, 8.613, 6.728], [0.884, 8.806, 9.364], [4.494, 3.909, 3.982], [6.995, 0.626, 0.445], [2.643, 10.514, 7.806], [3.338, 6.363, 3.066], [8.334, 7.195, 3.18], [1.487, 9.149, 1.783], [0.668, 3.454, 2.871], [3.186, 3.048, 1.661], [9.464, 7.7, 0.645], [5.932, 3.121, 1.478], [0.798, 5.56, 7.03], [6.196, 9.174, 3.796], [3.944, 5.653, 6.008], [1.823, 7.695, 5.486], [9.564, 6.638, 8.793], [5.883, 6.418, 2.515], [8.633, 9.37, 9.372], [9.228, 5.247, 1.287]], "O": [[1.879, 1.159, 5.471], [4.352, 2.429, 6.635], [6.965, 8.716, 1.254], [4.477, 8.83, 1.809], [0.338, 9.398, 4.041], [5.74, 9.795, 9.119], [7.199, 1.462, 3.1], [4.651, 2.059, 9.645], [5.997, 6.296, 8.175], [10.031, 3.075, 5.484], [8.457, 2.841, 1.341], [2.768, 7.015, 0.47], [5.957, 0.493, 5.473], [3.418, 9.382, 4.055], [0.379, 9.702, 6.805], [4.581, 0.797, 2.826], [7.302, 2.999, 6.013], [0.494, 2.634, 0.332], [1.735, 2.804, 7.792], [1.55, 5.037, 9.935], [7.169, 8.918, 6.764], [2.016, 3.674, 5.22], [9.269, 7.703, 5.792], [6.858, 1.081, 7.994], [3.626, 9.35, 10.094], [1.004, 1.013, 2.873], [8.742, 0.018, 5.051], [5.273, 7.341, 10.511], [8.047, 4.245, 3.826], [6.245, 6.658, 5.265], [7.049, 5.465, 10.419], [0.196, 0.826, 8.848], [8.671, 5.325, 5.985], [2.977, 6.733, 8.396], [9.462, 10.321, 1.834], [10.091, 3.742, 8.426], [0.415, 6.491, 2.906]], "Si": [[8.49, 3.791, 5.321], [4.658, 9.808, 3.115], [0.333, 10.096, 2.519], [9.865, 8.243, 9.626], [2.896, 5.913, 9.797], [7.168, 1.872, 1.547], [6.839, 7.883, 2.682], [0.972, 10.125, 8.29], [9.622, 6.763, 2.073], [5.668, 5.983, 9.694]], "Zr": [[2.439, 9.523, 5.835], [7.237, 4.73, 2.049], [2.464, 4.487, 3.155], [1.85, 7.802, 3.408]]}}, "structure_relaxed_by_dft": {"cubic_cell_side_angstrom": 10.571, "positions_angstrom": {"Al": [[8.019, 6.722, 4.961], [3.837, 3.867, 5.685], [0.698, 3.78, 6.673], [4.445, 3.303, 0.254], [0.477, 2.465, 9.139], [5.82, 9.273, 5.747], [2.745, 1.605, 7.009], [1.566, 2.255, 1.692], [10.003, 3.605, 1.518], [8.31, 9.788, 0.596], [7.397, 9.84, 8.17], [6.021, 1.057, 9.557], [5.371, 9.101, 0.226], [9.838, 9.366, 5.475], [0.868, 2.246, 4.377], [4.873, 5.832, 4.17], [9.789, 6.46, 6.898], [2.113, 8.699, 0.174], [4.311, 6.945, 1.552], [0.306, 5.286, 8.787], [6.128, 1.849, 6.571], [2.394, 6.442, 6.684], [4.045, 9.419, 8.383], [4.688, 2.551, 2.755], [8.665, 6.17, 10.347], [5.158, 6.82, 6.758], [7.274, 0.225, 4.234]], "N": [[4.332, 5.018, 10.136], [4.396, 8.615, 6.726], [0.888, 8.797, 9.368], [4.496, 3.913, 3.981], [6.992, 0.622, 0.442], [2.641, 10.505, 7.81], [3.347, 6.368, 3.07], [8.338, 7.202, 3.19], [1.482, 9.149, 1.787], [0.673, 3.452, 2.88], [3.188, 3.061, 1.662], [9.453, 7.703, 0.65], [5.932, 3.124, 1.469], [0.807, 5.556, 7.023], [6.198, 9.182, 3.791], [3.948, 5.652, 6.002], [1.816, 7.694, 5.486], [9.568, 6.637, 8.792], [5.884, 6.422, 2.508], [8.635, 9.371, 9.369], [9.23, 5.249, 1.296]], "O": [[1.865, 1.151, 5.475], [4.348, 2.416, 6.628], [6.965, 8.718, 1.252], [4.484, 8.828, 1.81], [0.348, 9.406, 4.049], [5.743, 9.788, 9.117], [7.194, 1.469, 3.098], [4.645, 2.053, 9.646], [6.003, 6.294, 8.172], [10.027, 3.079, 5.486], [8.459, 2.844, 1.334], [2.774, 7.018, 0.476], [5.954, 0.49, 5.471], [3.427, 9.394, 4.056], [0.367, 9.704, 6.816], [4.575, 0.803, 2.81], [7.291, 3.005, 6.024], [0.499, 2.644, 0.336], [1.731, 2.792, 7.802], [1.554, 5.044, 9.936], [7.159, 8.911, 6.76], [2.019, 3.66, 5.229], [9.282, 7.706, 5.79], [6.859, 1.073, 7.99], [3.626, 9.359, 10.1], [1.009, 1.015, 2.873], [8.744, 0.02, 5.044], [5.273, 7.345, 10.507], [8.041, 4.24, 3.827], [6.244, 6.665, 5.254], [7.053, 5.465, 10.43], [0.202, 0.821, 8.868], [8.667, 5.328, 5.986], [2.979, 6.738, 8.395], [9.457, 10.317, 1.845], [10.093, 3.741, 8.424], [0.42, 6.486, 2.902]], "Si": [[8.486, 3.793, 5.327], [4.663, 9.816, 3.111], [0.334, 10.102, 2.524], [9.86, 8.24, 9.626], [2.903, 5.918, 9.798], [7.167, 1.873, 1.54], [6.84, 7.884, 2.682], [0.973, 10.121, 8.299], [9.62, 6.768, 2.077], [5.675, 5.985, 9.695]], "Zr": [[2.432, 9.524, 5.829], [7.234, 4.736, 2.044], [2.47, 4.495, 3.161], [1.854, 7.801, 3.403]]}}, "run_times": ["melt and quench on the learned potential PET-MAD-S 1.6 (with VASP's single points, to correct its pressure), 6 runs (99 to 104 atoms): 5,188 to 6,722 s each on 4 vCPUs (AMD EPYC, Intel Xeon).", "r²SCAN+rVV10 relaxation in VASP, 6 runs (99 to 104 atoms): 170 to 844 s each on 16 vCPUs (AMD EPYC, Intel Xeon).", "r²SCAN response to a field in VASP, 4 runs (99 to 104 atoms): 541 to 1,288 s each on 16 vCPUs (AMD EPYC, Intel Xeon).", "r²SCAN+rVV10 force constants in VASP, 4 runs (99 to 104 atoms): 352 to 618 s each on 16 vCPUs (AMD EPYC, Intel Xeon).", "r²SCAN+rVV10 elastic constants in VASP, 6 runs (99 to 104 atoms): 654 to 992 s each on 16 vCPUs (AMD EPYC).", "HSE06 levels in VASP, 4 runs (99 to 104 atoms): 143 to 194 s each on 16 vCPUs (AMD EPYC).", "r²SCAN optical spectrum in VASP, 4 runs (99 to 104 atoms): 366 to 804 s each on 16 vCPUs (AMD EPYC, Intel Xeon)."]}